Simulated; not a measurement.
{"formula": "Bi3OTe3", "space_group": "P6_3/m", "property": "plasma frequency and Fermi velocity", "method": {"name": "r²SCAN+rVV10", "program": "The DFT code and BoltzTraP2 26.3.1", "known_error": "In our tests on 28 metals, its plasma frequencies missed the measured ones by 13% in the median and were mostly too high, most of all in the magnets Fe and FeSn, at 1.7 and 2.6 times the measured."}, "notes": ["BoltzTraP2 interpolated the bands from 1110 irreducible k-points. The sums over the Fermi surface are at 300 K, without spin–orbit coupling. The plasma frequency is Drude's, unscreened. All electrons are taken to have one mean free path λ, which isn't calculated. Correlations that make electrons heavier are left out."], "caution": "Some of these results are doubtful; see the notes after them.", "structure": {"cell": {"a": 8.992, "c": 6.479}, "sites": [["Bi", "6h", 0.1086, 0.4019, 0.25], ["O", "2c", "1/3", "2/3", 0.25], ["Te", "6h", 0.3808, 0.296, 0.25]], "relaxed_in": "r²SCAN+rVV10", "starting_structure": "a calculated one from the Alexandria database"}, "values": {"plasma_frequency_eV": 4.18, "rms_fermi_velocity_1e5_m_per_s": 11.0, "resistivity_times_mean_free_path_1e-16_ohm_m2": 32.8, "lowest_plasma_frequency_eV": 0.72, "highest_plasma_frequency_eV": 7.17, "resistivity_times_mean_free_path_along_best_axis_1e-16_ohm_m2": 11.2, "resistivity_times_mean_free_path_along_worst_axis_1e-16_ohm_m2": 843}, "ground_state": {"method": "r²SCAN+rVV10", "program": "dft", "energy_above_hull_meV_per_atom": 133, "magnetic_order": "none"}, "notes_on_the_results": {"notes": ["The plasma frequency is 0.72 eV in the ab plane and 7.17 along c, with a root mean square of 4.18. On their own k-mesh, these sums have 0.18 states per eV and atom at the Fermi level.", "The resistivity times λ is 843 × 10⁻¹⁶ Ω m² in the ab plane and 11.2 along c, with a harmonic mean of 32.8.", "Its free electrons move almost only along one direction. Such a metal often opens a gap by a Peierls distortion, which needs a larger cell or less symmetry than the relaxation allows.", "The remaining notes are on the crystal's structure and ground state.", "Spin–orbit coupling takes the ground state's density of states at the Fermi level from 0.17 to 0.25 per eV per atom."]}, "run_times": {"this_property": ["r²SCAN+rVV10 single point with band energies, 9 runs (14 atoms, 150 k-points): from 10 s (bands at 24 k-points) to 79 s (bands at 1,110 k-points) on 16 vCPUs (AMD EPYC), summing to 5.6 min.", "BoltzTraP2, band interpolation and Boltzmann transport, 5 runs (14 atoms): from 3 s (7 bands, 24 irreducible k-points) to 9 s (8 bands, 1,110 irreducible k-points) on 4 vCPUs (AMD EPYC), summing to 24 s.", "Together these used 91 vCPU-minutes."]}}